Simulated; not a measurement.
{"formula": "Cs2Pb2S3", "space_group": "P2_1/c", "property": "band gap", "method": {"name": "HSE06, without phonons or spin–orbit coupling, but for the values that name the coupling", "program": "dft", "known_error": "In our tests on 56 compounds of Tl, Pb or Bi, HSE06 without spin–orbit coupling missed the measured gap by 0.5 eV on average, and was usually too wide."}, "notes": ["HSE06's band edges were sought on its k-mesh, at points where the ground state's bands lie at or near their edges, and where its own levels pointed to a narrower gap. So a place that symmetry doesn't fix is usually taken from those bands, and is only rough.", "The change that spin–orbit coupling makes to the gap is from HSE06 made self-consistent with it.", "In our tests on 16 gaps under 4 eV, HSE06 with the coupling was 0.2 eV narrower than measured on average, and it can be 1 eV narrower in an ionic crystal.", "Coordinates of k are in the reciprocal axes of the conventional cell."], "caution": "The crystal's structure or ground state is in some doubt; see the notes after the results.", "structure": {"cell": {"a": 7.287, "b": 8.378, "c": 8.214, "beta": 100.84}, "sites": [["Cs", "4e", 0.189, 0.1449, 0.387], ["Pb", "4e", 0.3161, 0.661, 0.4783], ["S", "2a", 0, 0, 0], ["S", "4e", 0.4469, 0.032, 0.7694]], "relaxed_in": "r²SCAN+rVV10", "starting_structure": "a calculated one from the Open Quantum Materials Database"}, "values": {"band_gap_eV": 1.65, "gap_type": "indirect", "valence_top_at": "Γ", "conduction_bottom_at": "zone-boundary point k = (0.5, 0, 0)", "least_direct_gap_eV": 2.23, "least_direct_gap_at": "near k = (0.06, 0, 0.07)", "band_gap_with_spin_orbit_eV": 1.34, "least_direct_gap_with_spin_orbit_eV": 2.0}, "ground_state": {"method": "r²SCAN+rVV10", "program": "dft", "energy_above_hull_meV_per_atom": 10, "band_gap_eV": 1.31, "band_gap_with_spin_orbit_eV": 1.01, "magnetic_order": "none"}, "notes_on_the_results": {"notes": ["The remaining notes are on the crystal's structure and ground state.", "Another structure of this formula, one from our own calculations in space group C2/c, lies 8 meV per atom below the crystal."]}, "run_times": {"this_property": ["HSE06 single point with band energies (14 atoms, 36 k-points, bands at 5 k-points): 31 s on 32 vCPUs (Intel Xeon).", "HSE06 single point with band energies (14 atoms, 8 k-points, bands at 1 k-point): 14 s on 16 vCPUs (Intel Xeon).", "HSE06+SOC single point with band energies (14 atoms, 8 k-points, bands at 1 k-point): 1.9 min on 16 vCPUs (Intel Xeon).", "Together these used 51 vCPU-minutes."]}}